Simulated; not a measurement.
{"material": "Cr on CdTe(001)", "family": "semiconductors under one contact", "design": {"semiconductor": "CdTe", "face": "(001)", "contact": "Cr"}, "name": "Cr on CdTe(001)", "semiconductor": "CdTe", "semiconductor_face": "(001)", "contact": "Cr", "contact_structure": "bcc", "contact_space_group": "Im-3m", "spin": "none, so any magnetic order is left out", "terminating_element": null, "segregated_element": null, "method": "Periodic cells of alternating semiconductor and contact, each with two interfaces and its own orientation of the contact, which takes the strain. The learned potential PET-MAD chose each cell's endings and arrangement. Our DFT code then relaxed all but the semiconductor's middle in r²SCAN (PAW, 480 eV). A barrier joins r²SCAN's Fermi level to the bulk's HSE06 band edges through the electrostatic potential in that middle, with spin–orbit coupling in the valence edge. It and the interface energy are means of the cell's two interfaces. The interface energy is against the bulk semiconductor and the strained contact, whose strain energy is the learned potential's, at the chemical potentials given, which are in the middle of any range that is left free, and against the pure element for any added atoms. That with no reservoir has each cell at the potentials that favour it least, of those that the two crystals allow. A relaxation has settled once its forces are under 0.12 eV/Å and the next step promises under 0.03 eV, or once they are under 0.35 eV/Å and two steps have gained under 0.03 eV.", "check_against_measurements": {"summary": "The calculated electron barriers were compared with 84 published values, for cleanly laid metals and a few silicides on 16 semiconductors, and their difference between two semiconductors under one contact was 0.42 eV off (root mean square), or 0.38 eV without two partly finished cases. Diamond, SiC, GaN and ZnO were then set aside, as their barriers had been 0.6 to 1.2 eV off in separate checks of changing the contact, and on the other eleven it was 0.30 eV off, against 0.58 eV for predicting none, with barriers that were 0.16 eV too low on average, and nearly 0.4 eV on ZnS, ZnTe and CdTe. The difference between two contacts on one III–V crystal was worse than predicting none, and so was that between two nitrides or other such compounds on Si or Ge. On Ge, counting a later comparison, six of the seven contacts that were calculated under 0.35 eV measure 0.49 to 0.60. The ordered alloys, InAs, GaSb, AlSb, AlP, BP, BAs, BeTe, CdSe, the polar faces of CdS, compound contacts on any of these but Si and Ge, hole barriers, interface energies and the effect of changing the face are unchecked.", "properties": {"electron barrier": {"bar": "missed, with an error in a change of 0.42 eV, against a bar of 0.40 and 1.50 for predicting no change, once two partly finished cases are counted", "least_change_taken_as_resolved": "0.45 eV"}}, "failed": {"a barrier's change between two contacts on one III–V crystal": "an error in a change of 0.22 eV, against a bar of 0.40 and 0.17 for predicting no change", "a barrier's change between two nitrides or other such compounds on Si or Ge": "an error in a change of 0.36 eV, against a bar of 0.40 and 0.26 for predicting no change"}}, "notes": ["with one cell, the barrier is that of the arrangement found, and another search could give a different one", "every interface is clean and at 0 K; the search lets the outer 3 to 4 Å of each crystal mix, which for a reactive metal can take up most or all of the contact, as that may be only 11 Å thick", "the search is short and can miss the lowest arrangement, and the barriers have no image lowering or band bending", "the k-mesh is shifted to leave out the zone's centre, so states at a band's very edge aren't sampled; a negative barrier means that the Fermi level lies in the band, and its size is rough", "VASP supplied the band edges' small steps from the k-mesh to the true extrema, and the spin–orbit shift"], "caution": "Some of these results are doubtful; see the notes after them.", "electron_barrier_eV": 0.21, "hole_barrier_eV": 1.04, "hse06_band_gap_eV": 1.24, "interface_energy_J_per_m2": 1.8, "interface_energy_with_no_reservoir_J_per_m2": 2.43, "values_are": "means over the cells", "cells_without_a_result": 0, "barrier_standard_error_eV": 0.14, "barrier_standard_error_is": "from the 0.14 eV by which such a contact's cells usually scatter", "chemical_potentials_against_the_elements_eV": {"Cd": -0.57, "Te": -0.57, "Cr": 0.0}, "cells": [{"contact_face": "(100)", "contact_strains_percent": [3.7, 3.7], "area_angstrom2": 43.0, "formula": "Cd14Cr42Te20", "electron_barrier_eV": 0.21, "hole_barrier_eV": 1.04, "interface_energy_J_per_m2": 1.8, "rough_electron_barriers_at_the_semiconductors_upper_and_lower_faces_from_the_field_in_its_middle_eV": [0.34, 0.08], "k_mesh": [4, 4, 1], "largest_force_eV_per_angstrom": 0.094, "relaxation_settled": true, "thickest_mixed_layer_angstrom": 0.0, "contact_atoms": 42, "contact_atoms_over_3.6_angstrom_from_the_semiconductors": 22, "structure_from_the_learned_potential": {"lattice_angstrom": [[4.639, 4.639, 0.0], [-4.639, 4.639, 0.0], [-0.878, 0.0, 38.858]], "species": ["Cr", "Cr", "Cr", "Cr", "Cr", "Cr", "Cr", "Cr", "Cr", "Cr", "Cr", "Cr", "Cr", "Cr", "Te", "Te", "Te", "Te", "Cd", "Cd", "Te", "Te", "Cd", "Cd", "Te", "Te", "Cd", "Cd", "Te", "Te", "Cd", "Cd", "Te", "Te", "Cd", "Cd", "Te", "Te", "Cd", "Cd", "Te", "Te", "Cd", "Cd", "Te", "Te", "Te", "Te", "Cr", "Cr", "Cr", "Cr", "Cr", "Cr", "Cr", "Cr", "Cr", "Cr", "Cr", "Cr", "Cr", "Cr", "Cr", "Cr", "Cr", "Cr", "Cr", "Cr", "Cr", "Cr", "Cr", "Cr", "Cr", "Cr", "Cr", "Cr"], "cartesian_positions_angstrom": [[0.007, 6.941, -16.651], [-0.913, 4.154, -16.651], [2.794, 6.016, -16.653], [1.859, 3.224, -16.654], [-3.714, 5.088, -16.655], [-1.931, 6.018, -15.211], [-2.69, 3.226, -15.207], [3.712, 4.248, -15.198], [0.941, 4.994, -15.195], [0.007, 2.301, -15.183], [-1.092, 4.09, -13.918], [-3.527, 5.155, -13.919], [2.821, 5.878, -13.912], [1.834, 3.37, -13.91], [0.01, 6.941, -13.548], [0.008, 2.302, -12.354], [2.325, 4.627, -11.556], [-2.317, 4.611, -11.516], [0.036, 4.775, -9.835], [-0.034, 9.143, -9.829], [0.008, 2.322, -8.299], [0.009, 6.955, -8.085], [-2.221, 2.321, -6.54], [2.243, 2.317, -6.539], [-2.32, 4.639, -4.92], [2.32, 4.639, -4.92], [4.639, 4.639, -3.28], [0.0, 4.639, -3.28], [0.0, 2.32, -1.64], [0.0, 6.959, -1.64], [2.32, 6.959, 0.0], [2.32, 2.32, 0.0], [-2.32, 4.639, 1.64], [2.32, 4.639, 1.64], [4.639, 4.639, 3.28], [0.0, 4.639, 3.28], [0.0, 2.32, 4.92], [0.0, 6.959, 4.92], [2.315, 6.905, 6.522], [2.322, 2.36, 6.575], [-2.218, 4.599, 8.134], [2.298, 4.671, 8.254], [-4.515, 4.62, 9.702], [-0.011, 4.651, 9.965], [-0.576, 7.096, 11.329], [0.363, 2.166, 11.548], [1.88, 5.745, 13.391], [-1.799, 4.374, 13.472], [0.009, 0.625, 13.878], [-0.796, 7.036, 13.946], [1.001, 3.167, 13.952], [0.968, 7.861, 15.139], [-0.836, 2.252, 15.162], [2.92, 4.066, 15.172], [-2.781, 6.124, 15.184], [0.075, 5.084, 15.299], [1.907, 6.017, 16.589], [-1.788, 4.176, 16.6], [0.061, 0.436, 16.61], [-0.858, 6.939, 16.644], [0.971, 3.234, 16.652], [2.848, 4.159, 18.001], [-2.729, 6.002, 17.996], [0.99, 7.862, 17.978], [0.055, 5.084, 18.027], [-0.876, 2.313, 17.985], [1.914, 6.015, 19.406], [0.985, 3.233, 19.418], [0.057, 0.44, 19.408], [-0.866, 6.934, 19.415], [-1.801, 4.156, 19.41], [0.974, 7.869, 20.835], [0.057, 5.094, 20.846], [-0.872, 2.3, 20.83], [2.841, 4.146, 20.838], [-2.716, 6.012, 20.834]]}, "structure_relaxed_in_r2scan": {"lattice_angstrom": [[4.639, 4.639, 0.0], [-4.639, 4.639, 0.0], [-0.89, -0.043, 38.873]], "species": ["Cr", "Cr", "Cr", "Cr", "Cr", "Cr", "Cr", "Cr", "Cr", "Cr", "Cr", "Cr", "Cr", "Cr", "Te", "Te", "Te", "Te", "Cd", "Cd", "Te", "Te", "Cd", "Cd", "Te", "Te", "Cd", "Cd", "Te", "Te", "Cd", "Cd", "Te", "Te", "Cd", "Cd", "Te", "Te", "Cd", "Cd", "Te", "Te", "Cd", "Cd", "Te", "Te", "Te", "Te", "Cr", "Cr", "Cr", "Cr", "Cr", "Cr", "Cr", "Cr", "Cr", "Cr", "Cr", "Cr", "Cr", "Cr", "Cr", "Cr", "Cr", "Cr", "Cr", "Cr", "Cr", "Cr", "Cr", "Cr", "Cr", "Cr", "Cr", "Cr"], "cartesian_positions_angstrom": [[0.004, 6.937, -16.703], [-0.942, 4.129, -16.724], [2.797, 5.992, -16.721], [1.836, 3.239, -16.719], [-3.704, 5.096, -16.719], [-1.96, 6.046, -15.301], [-2.682, 3.168, -15.298], [3.755, 4.251, -15.289], [0.889, 4.967, -15.289], [0.001, 2.292, -15.238], [-1.124, 4.009, -13.985], [-3.501, 5.222, -13.981], [2.909, 5.85, -13.987], [1.748, 3.394, -13.985], [-0.008, 6.931, -13.689], [0.012, 2.297, -12.387], [2.32, 4.628, -11.602], [-2.327, 4.592, -11.552], [0.028, 4.778, -9.875], [-0.046, 9.158, -9.85], [-0.0, 2.329, -8.289], [-0.001, 6.958, -8.11], [-2.242, 2.322, -6.554], [2.241, 2.317, -6.553], [-2.32, 4.639, -4.92], [2.32, 4.639, -4.92], [4.639, 4.639, -3.28], [0.0, 4.639, -3.28], [0.0, 2.32, -1.64], [0.0, 6.959, -1.64], [2.32, 6.959, 0.0], [2.32, 2.32, 0.0], [-2.32, 4.639, 1.64], [2.32, 4.639, 1.64], [4.639, 4.639, 3.28], [0.0, 4.639, 3.28], [0.0, 2.32, 4.92], [0.0, 6.959, 4.92], [2.312, 6.926, 6.537], [2.32, 2.377, 6.586], [-2.219, 4.618, 8.135], [2.313, 4.686, 8.253], [-4.508, 4.624, 9.725], [-0.008, 4.643, 9.967], [-0.528, 7.076, 11.329], [0.358, 2.208, 11.525], [1.857, 5.71, 13.5], [-1.892, 4.329, 13.578], [-0.053, 0.652, 13.895], [-0.838, 7.009, 13.962], [0.999, 3.047, 13.966], [0.904, 7.807, 15.194], [-0.902, 2.212, 15.193], [2.898, 4.014, 15.194], [-2.826, 6.073, 15.231], [0.021, 5.017, 15.312], [1.863, 5.965, 16.585], [-1.805, 4.132, 16.597], [0.026, 0.398, 16.642], [-0.887, 6.913, 16.682], [0.952, 3.188, 16.681], [2.813, 4.109, 18.006], [-2.756, 5.944, 18.003], [0.941, 7.804, 18.001], [0.024, 5.034, 18.035], [-0.899, 2.264, 17.995], [1.883, 5.965, 19.39], [0.96, 3.18, 19.41], [0.036, 0.398, 19.402], [-0.888, 6.9, 19.4], [-1.818, 4.117, 19.386], [0.948, 7.826, 20.798], [0.051, 5.047, 20.804], [-0.895, 2.252, 20.804], [2.803, 4.095, 20.801], [-2.733, 5.941, 20.794]]}}], "notes_on_the_results": {"notes": ["in cell 1 the two interfaces together are rich in the semiconductor's anions, as the search could choose among a face's endings and add atoms; a real contact with fewer to draw on could have another barrier", "at electron barriers under 0.12 eV the Fermi level is inside r²SCAN's own conduction band, whose electrons may hold the barrier up", "the search could add or remove atoms at the chemical potentials given, as if from a reservoir, and the interface energy includes what that gained; had the two crystals been their only source, with pure elements left over, the same cells would give 2.43 J/m², or less if those elements reacted in turn", "the calculated gap is 0.2 to 0.4 eV narrower than the measured one"]}, "run_times": ["structure search with the learned potential PET-MAD (76 atoms): 485 s on 16 vCPUs (AMD EPYC).", "r²SCAN relaxation in our DFT code (76 atoms): 217 s on 16 vCPUs (Intel Xeon).", "r²SCAN single point in our DFT code (76 atoms): 396 s on 16 vCPUs (Intel Xeon)."]}